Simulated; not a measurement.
{"formula": "MgTe", "space_group": "F-43m", "property": "core-level binding energy in X-ray photoemission", "of": {"line": "Mg 2p3/2"}, "method": {"name": "HSE06 without the valence electrons' spin–orbit coupling, with a core electron taken out of one atom in a supercell of 32 atoms, and the valence electrons relaxed (ΔSCF)", "program": "dft", "known_error": "In our tests without moments, this calculation in HSE06 missed 25 measured lines of B to Ti by 0.45 eV on average, mostly on the low side."}, "notes": ["The hole leaves the supercell charged. The DFT code adds 0.41 eV for its periodic images, with the electrons' permittivity of 5.0 that it gives in r²SCAN.", "Counted from the valence band's top, an energy tells as much of that top as of the atom's charge, and a spectrum that is counted from the Fermi level would lie higher.", "If the valence band's top is mainly of the p states of Te, spin–orbit coupling would raise it, and the energy with it, by tenths of an eV.", "The energies are the calculation's own, with no measured line to set their scale. In the supercell, the DFT code's search for a lower state of the electrons was off. Satellites, vibrations and surfaces are left out.", "The remaining notes are on the crystal's structure and ground state.", "The gap in r²SCAN+rVV10 is typically 20 to 30% too narrow, by our tests.", "With spin–orbit coupling a gap in r²SCAN+rVV10 is usually too narrow, so it needn't be nearer the real one than the gap without."], "structure": {"cell": {"a": 6.441}, "sites": [["Mg", "4a", 0, 0, 0], ["Te", "4c", 0.25, 0.25, 0.25]], "relaxed_in": "r²SCAN+rVV10", "starting_structure": "a calculated one from the Open Quantum Materials Database"}, "values": {"binding_energy_from_the_valence_band_top_eV": 49.31, "counted_from": "the valence band's top"}, "ground_state": {"method": "r²SCAN+rVV10", "program": "dft", "energy_above_hull_meV_per_atom": 0, "magnetic_order": "none"}, "notes_on_the_results": {"notes": ["The same calculation in plain r²SCAN gives 50.94 eV. Part of that difference is the core's own, and alike in all of the element's crystals."]}, "run_times": {"this_property": ["HSE06 single point (2 atoms, 128 k-points): 8 s on 16 vCPUs (AMD EPYC).", "r²SCAN DFPT permittivity and Born charges with their ground state (2 atoms, 5×5×5 k-mesh, 5×5×5 k-mesh for the density and further k-points of its own for the field's response): 3 s on 4 vCPUs (AMD EPYC).", "pydefect, image-charge correction: 2 s on 4 vCPUs (Intel Xeon).", "HSE06 ΔSCF core-level binding energy from a ground state and a spin-polarised core-hole run (32 atoms, 2×2×2 k-mesh): 6.0 min on 32 vCPUs (AMD EPYC).", "r²SCAN+rVV10 single point (2 atoms, 128 k-points): 3 s on 4 vCPUs (AMD EPYC).", "r²SCAN single point (2 atoms, 128 k-points): 2 s on 4 vCPUs (AMD EPYC).", "r²SCAN ΔSCF core-level binding energy from a ground state and a spin-polarised core-hole run (32 atoms, 2×2×2 k-mesh): 18 s on 16 vCPUs (AMD EPYC).", "Together these used 3.3 vCPU-hours."]}}